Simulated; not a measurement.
{"formula": "La3Fe4Al2", "space_group": "C2/m", "property": "plasma frequency and Fermi velocity", "method": {"name": "r²SCAN", "program": "The DFT code and BoltzTraP2 26.3.1", "known_error": "In our tests on 28 metals, its plasma frequencies missed the measured ones by 13% in the median and were mostly too high, most of all in the magnets Fe and FeSn, at 1.7 and 2.6 times the measured."}, "notes": ["BoltzTraP2 interpolated the bands from 6338 irreducible k-points. The sums over the Fermi surface are at 300 K, without spin–orbit coupling, averaged over magnetic domains. The plasma frequency is Drude's, unscreened. All electrons are taken to have one mean free path λ, which isn't calculated. Correlations that make electrons heavier are left out.", "These are the figures of the magnetic order that is given, and can change much with that order.", "The remaining notes are on the crystal's structure and ground state.", "r²SCAN puts the magnetic metals Cr, Fe and Co too low in energy beside many of their compounds, so one that has been made can seem unstable, most of all where that element is among its competing phases.", "r²SCAN can give a metal moments that are too large, or that the real one lacks, and can choose the wrong order."], "caution": "The crystal's structure or ground state is in some doubt; see the notes after the results.", "structure": {"cell": {"a": 10.818, "b": 4.387, "c": 8.428, "beta": 101.41}, "sites": [["La", "2a", 0, 0, 0], ["La", "4i", 0.3754, 0, 0.6216], ["Fe", "4i", 0.0859, 0, 0.6454], ["Fe", "4i", 0.2408, 0, 0.9162], ["Al", "4i", 0.3245, 0, 0.2182]], "relaxed_in": "r²SCAN", "starting_structure": "a calculated one from the Open Quantum Materials Database"}, "values": {"plasma_frequency_eV": 1.65, "rms_fermi_velocity_1e5_m_per_s": 1.88, "resistivity_times_mean_free_path_1e-16_ohm_m2": 36.3, "lowest_plasma_frequency_eV": 1.29, "highest_plasma_frequency_eV": 1.9, "resistivity_times_mean_free_path_along_best_axis_1e-16_ohm_m2": 28.0, "resistivity_times_mean_free_path_along_worst_axis_1e-16_ohm_m2": 55.6}, "ground_state": {"method": "r²SCAN", "program": "dft", "energy_above_hull_meV_per_atom": 194, "magnetic_order": "antiferromagnetic"}, "notes_on_the_results": {"notes": ["The plasma frequency is 1.90 eV along b, 1.70 along a and 1.29 normal to the ab plane, with a root mean square of 1.65. On their own k-mesh, these sums have 0.64 states per eV and atom at the Fermi level.", "The resistivity times λ is 28.0 × 10⁻¹⁶ Ω m² along b, 34.6 at 3° from a and 55.6 at 3° from the normal to the ab plane, with a harmonic mean of 36.3.", "The remaining notes are on the crystal's structure and ground state.", "In its magnetic order, a distortion strains the crystal by up to 0.8% and shifts atoms by up to 0.04 Å, which is averaged out in the structure that is given."]}, "run_times": {"this_property": ["r²SCAN single point with band energies, 29 runs (18 atoms, 240 k-points, spin-polarised): from 67 s (bands at 114 k-points) to 5.7 min (bands at 423 k-points) on 16 vCPUs, summing to 78 min.", "BoltzTraP2, band interpolation and Boltzmann transport, 4 runs (18 atoms): from 5 s (20 bands, 114 irreducible k-points) to 26 s (22 bands, 2,290 irreducible k-points) on 4 vCPUs (AMD EPYC), summing to 44 s.", "BoltzTraP2, band interpolation and Boltzmann transport (18 atoms, 22 bands, 6,338 irreducible k-points): 84 s on 32 vCPUs (Intel Xeon).", "Together these used 22 vCPU-hours."]}}